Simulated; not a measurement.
{"formula": "ScMgNiRh", "space_group": "F-43m", "property": "Bader charges", "method": {"name": "r²SCAN, with Bader's analysis of the density", "program": "our DFT code", "known_error": "In our tests on over 100 crystals, our DFT code's and VASP's mean charges of an element differed by 0.01 e in the median, and by about 0.3 e at most, in perchlorates, where our DFT code's match a calculation with all the electrons."}, "notes": ["A Bader charge is not an oxidation state: in a salt it's usually smaller, and in an alloy it also counts how the atoms share the space.", "Our own script averages the atoms' charges, and gives any maximum of the density on a bond between two like atoms of a non-metal or metalloid to those atoms.", "Electrons between the atoms, as in an electride, count as an atom's unless the density has a maximum there."], "caution": "The crystal's structure or ground state is in some doubt; see the notes after the results.", "structure": {"cell": {"a": 6.237}, "sites": [["Sc", "4a", 0, 0, 0], ["Mg", "4b", 0.5, 0.5, 0.5], ["Ni", "4c", 0.25, 0.25, 0.25], ["Rh", "4d", 0.75, 0.75, 0.75]], "relaxed_in": "r²SCAN", "starting_structure": "a calculated one from the Alexandria database"}, "values": {"mean_charges_e": {"Sc": 1.53, "Mg": 1.56, "Ni": -1.16, "Rh": -1.94}, "mean_basin_volumes_Å3": {"Sc": 10.2, "Mg": 5.4, "Ni": 19.4, "Rh": 25.7}}, "ground_state": {"method": "r²SCAN", "program": "our DFT code", "energy_above_hull_meV_per_atom": 62, "magnetic_order": "antiferromagnetic", "kind_of_order_is_decided_in_this_method": false}, "notes_on_the_results": {"notes": ["The remaining notes are on the crystal's structure and ground state.", "The magnetic order is undecided, since the lowest states are too close to rank with confidence. DFT often gives a metal weak moments that the real one lacks, so this one's may not be real."]}, "run_times": {"this_property": ["Our DFT code, r²SCAN single point with Bader charges (8 atoms, 1,728 k-points, spin-polarised): 57 s on 16 vCPUs (AMD EPYC)."]}}